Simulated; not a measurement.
{"title": "On ScF₃(100) at its fivefold site, one Sc atom takes 3 HCOO in exchange for the surface's halide", "sort": "ligand exchange", "process": "A model of a step in thermal atomic layer etching. Materials and reagents are varied systematically, so this pair needn't be a known or workable etch.", "surface": "ScF₃(100) at its fivefold site. The reacting atom is one of the top Sc atoms, chosen for its low coordination. It starts with 5 F as neighbours, of which no F is terminal.", "notation": "Each energy is that of its equation's right side less the left, so it's negative where energy is released. What isn't in square brackets is a gas.", "series": [{"series": "On fluorides and fluorinated surfaces, a metal atom takes 3 HCOO in exchange for the surface's halide", "what_changes": "the surface", "here": "ScF₃(100) at its fivefold site"}, {"series": "On ScF₃(100) at its fivefold site, one Sc atom takes 3 of an anionic ligand in exchange for the surface's halide", "what_changes": "the ligand", "here": "HCOO"}, {"series": "On ScF₃(100) at its fivefold site, one Sc atom takes one HCOO after another", "what_changes": "their number", "here": 3}, {"series": "On fluorides and fluorinated surfaces, a metal atom takes as many HCOO as its valence", "what_changes": "the surface", "here": "ScF₃(100) at its fivefold site"}], "method": {"slab": "The slab was cut from the crystal, at r²SCAN+rVV10's lattice, as a stoichiometric and nonpolar one whose ending the learned potential PET-MAD chose. Both its sides were relaxed in r²SCAN+rVV10 before its lowest atoms were held. For this record DFT relaxed all but the 35 held atoms of the slab's 120 (Sc₃₀F₉₀), in a periodic cell of 12.72 by 12.72 Å at 90° (1.62 nm²) that is 32.5 Å high.", "dft": "Plane-wave PAW DFT in our DFT code, with a cutoff of 570 eV (around which the plane waves fade out), the Γ point alone, Gaussian smearing of 0.02 eV and a dipole correction. Each gas is one molecule in a box, at the same cutoff. Structures were converged on r²SCAN+rVV10's own forces, to 0.03 eV/Å unless a doubt says otherwise, by our optimiser, in which a learned potential only chooses the next point. Each energy is then a single point with a search for lower electronic states, magnetic ones included. The values in HSE06-D3(BJ), rev-vdW-DF2, RPBE and ωB97M-V are such single points on r²SCAN+rVV10's structures, and not those methods' own minima or saddles. RPBE has no dispersion term, so can put a state that dispersion binds, as it does a large adsorbed molecule, far too high.", "search": "Each changed surface was searched with the potential PET-MAD-S 1.6, learned from r²SCAN without spin, with D3(BJ) added, in 480 to 672 relaxations from random starts, short hot dynamics, ligands placed anew and hops of anions. Only forms in which every ligand is whole and bonded to the reacting atom, and no other metal atom has moved by over 1.6 Å, were counted. Those counts include a deeper search, from new starts and with more moves of anions, for the surface with 2 HCOO on its Sc atom and 2 F fewer, the surface with 3 HCOO on its Sc atom and 3 F fewer and the surface without its Sc atom and 3 F. The vacancy was also searched without the limit on moves. More starts were then made from these states' forms and their relatives' (with other ligands, or more or fewer, on this slab or a like one), and most were first relaxed and ranked with a second learned potential. Such a start led DFT to the given form of [the surface with 2 HCOO on its Sc atom and 2 F fewer], [the surface with 3 HCOO on its Sc atom and 3 F fewer], [the surface without its Sc atom and 3 F] and [the surface without its Sc atom and 3 F, with its other metal atoms free to change sites]. This record's counts and times leave out that ranking, and the starts that weren't kept. Molecules' shapes and spins were searched with the learned potential OrbMol-v2. DFT relaxed the lowest one or few of each, and its own lowest is given. A lower form may exist.", "crystal": "The bulk crystal is ScF₃ in the space group Pm-3m, relaxed in r²SCAN+rVV10, with a 5×5×5 mesh of k-points."}, "known_errors": ["This sort missed our check against the temperatures at which chlorosilanes and TiCl₄ begin to etch fluoride powders, which tests only an order. Over 17 cases, the energy of an atom's whole removal from one flat face in r²SCAN+rVV10 put 28 of 38 like pairs (74%) in the measured order, where the mark was 75% and chance gives 50%. Those cases rest on seven slabs, and no other ligand or sort of surface was tested.", "A search with twice the effort and another seed led DFT to a form of one of the changed surfaces over 0.1 eV lower in 11 of 46 repeated cases (by up to 1.33 eV). Those repeats were made without any deeper search. On halides, slabs with 1.5 to 2.1 times the atoms changed 12 cases' energies by 0.076 eV on average (2.1% of their mean size), and by at most 0.22. VASP, on the same structures and where it found the same total moments, changed 26 cases' energies by 0.035 eV on average (1.3% of their mean size), and by at most 0.18. A finer k-mesh changed 24 cases' energies by 0.007 eV on average (0.2% of their mean size), and by at most 0.08.", "With two or more ligands on the atom, one search alone can miss a far lower form. ", "Molecules and crystals passed our check of the changes between like cases, against measured or tabulated enthalpies, which include the vibrations that these energies lack. r²SCAN+rVV10's mean errors, with their shares of the enthalpies' mean size, were 0.17 eV (5%) for 19 sublimations of halides, 0.10 eV (9%) for 13 gaseous dimers and adducts, 0.31 eV (33%) for 9 gas reactions that each exchange two to four F for Cl (half of it from InF₃ alone) and 0.33 eV (35%) for 4 reactions that form gaseous acetylacetonates. In the first two groups its values mostly lie above the enthalpies. On r²SCAN+rVV10's structures the four shares were 4, 8, 50 and 52% in HSE06-D3(BJ); 11, 10, 39 and 46% in rev-vdW-DF2; 43, 42, 41 and 53% in RPBE; 4, 5, 35 and 24% in ωB97M-V.", "Energies are electronic ones, extrapolated to no smearing, with no zero-point, thermal or entropy terms and no spin–orbit coupling. They hold for this slab and coverage, and the slab's size wasn't varied for this case.", "These are differences between minima. No barrier was calculated, nor any decomposition of the ligands, and each gas is the one written molecule, though some would condense or form larger ones."], "doubts": ["Some of these results are doubtful; see the notes after them."], "values": [{"quantity": "energy to take up the last ligand from its acid", "definition": "[the surface with 2 HCOO on its Sc atom and 2 F fewer] + HCOOH → [the surface with 3 HCOO on its Sc atom and 3 F fewer] + HF", "eV": {"r²SCAN+rVV10": 0.06, "HSE06-D3(BJ)": 0.23, "rev-vdW-DF2": 0.23, "RPBE": 0.82, "ωB97M-V": 0.05}, "agreement": "The 4 methods with dispersion agree on the sign, and span 0.18 eV. RPBE, without dispersion, has the same sign as r²SCAN+rVV10."}, {"quantity": "energy for the atom to leave with its ligands", "definition": "[the surface with 3 HCOO on its Sc atom and 3 F fewer] → [the surface without its Sc atom and 3 F] + Sc(HCOO)₃", "eV": {"r²SCAN+rVV10": 5.61, "HSE06-D3(BJ)": 5.82, "rev-vdW-DF2": 5.11, "RPBE": 3.76, "ωB97M-V": 5.74}, "agreement": "The 4 methods with dispersion agree on the sign, and span 0.71 eV, or 13% of r²SCAN+rVV10's value. RPBE, without dispersion, has the same sign as r²SCAN+rVV10."}, {"quantity": "energy for the atom to leave as its plain halide", "definition": "[the starting surface] → [the surface without its Sc atom and 3 F] + ScF₃", "eV": {"r²SCAN+rVV10": 5.04, "HSE06-D3(BJ)": 5.53, "rev-vdW-DF2": 4.78, "RPBE": 4.57, "ωB97M-V": 5.09}, "agreement": "The 4 methods with dispersion agree on the sign, and span 0.75 eV, or 15% of r²SCAN+rVV10's value. RPBE, without dispersion, has the same sign as r²SCAN+rVV10."}, {"quantity": "energy of the whole removal from this site", "definition": "[the starting surface] + 3 HCOOH → [the surface without its Sc atom and 3 F] + Sc(HCOO)₃ + 3 HF", "eV": {"r²SCAN+rVV10": 4.66, "HSE06-D3(BJ)": 5.16, "rev-vdW-DF2": 4.63, "RPBE": 4.82, "ωB97M-V": 4.67}, "agreement": "The 4 methods with dispersion agree on the sign, and span 0.53 eV, or 11% of r²SCAN+rVV10's value. RPBE, without dispersion, has the same sign as r²SCAN+rVV10."}, {"quantity": "energy of the vacancy's healing", "definition": "[the surface without its Sc atom and 3 F] → [the surface without its Sc atom and 3 F, with its other metal atoms free to change sites]", "eV": {"r²SCAN+rVV10": -0.47, "HSE06-D3(BJ)": -0.46, "rev-vdW-DF2": -0.44, "ωB97M-V": -0.5}}, {"quantity": "energy of the whole removal from the bulk crystal", "definition": "[one Sc atom's share of the bulk crystal] + 3 HCOOH → Sc(HCOO)₃ + 3 HF", "eV": {"r²SCAN+rVV10": 3.38, "HSE06-D3(BJ)": 3.33, "rev-vdW-DF2": 3.12, "RPBE": 2.73, "ωB97M-V": 3.37}, "agreement": "The 4 methods with dispersion agree on the sign, and span 0.26 eV, or 8% of r²SCAN+rVV10's value. RPBE, without dispersion, has the same sign as r²SCAN+rVV10."}], "notes": ["In the search for the surface with 2 HCOO on its Sc atom and 2 F fewer, the learned potential met a form 0.47 eV below the given one, in which a ligand was no longer bonded to the reacting atom, and which DFT didn't calculate. That form was passed over, so the state may be metastable.", "In the search for the surface with 3 HCOO on its Sc atom and 3 F fewer, the learned potential met a form 1.13 eV below the given one, in which a ligand was no longer bonded to the reacting atom, and which DFT didn't calculate. That form was passed over, so the state may be metastable.", "The energies of leaving and removal are to the vacancy at the atom's own site. Adding the energy of healing gives them once its neighbours have moved. The healed form includes a wider rearrangement of the slab."], "states": {"about": "All of these are r²SCAN+rVV10's, unless a key names another method. An atom's number is its place in the cell, and a bonded neighbour is any atom within about 1.3 times the sum of the covalent radii. A slab's gap and edges are those of the whole thin slab at its k-points, surface states and underside included, so they aren't the material's own. Where a molecule has no bound empty level, its LUMO is a state of its box. The dipole is the whole cell's, and is positive where its positive end is on top. Numbers differ from state to state. Positions are those of the reacting atom, its ligands and their bonded neighbours, or of the atoms around a vacancy, with the vacuum along +z.", "each": [{"state": "the starting surface", "formula": "Sc₃₀F₉₀", "bonded_neighbours_Å": {"Sc23": "F70 1.92, F97 1.98, F98 1.99, F99 1.99, F92 1.99"}, "bonds_that_tie_it_to_the_surface_Å": {"Sc23": [1.92, 1.98, 1.99, 1.99, 1.99]}, "bader_charges_e": {"Sc23": 2.27}, "gap_eV": {"r²SCAN+rVV10": 5.96, "HSE06-D3(BJ)": 7.66}, "band_edges_from_the_vacuum_eV": {"r²SCAN+rVV10": {"highest_filled": -10.08, "lowest_empty": -4.12}, "HSE06-D3(BJ)": {"highest_filled": -11.18, "lowest_empty": -3.52}}, "dipole_e_Å": 0.01, "positions_Å": "Sc23 8.91 1.27 15.91; F70 8.82 1.41 13.99; F92 10.78 0.63 16.08; F97 9.55 3.12 16.28; F98 7.06 1.87 16.30; F99 8.31 -0.61 16.11"}, {"state": "the surface with 2 HCOO on its Sc atom and 2 F fewer", "formula": "Sc₃₀C₂H₂O₄F₈₈", "other_starts_relaxed_by_dft_lie_higher_by_eV": [0.09, 0.4, 0.46, 0.54, 0.55, 0.59, 0.61], "bonded_neighbours_Å": {"Sc23": "F70 1.99, F97 2.01, F98 2.01, F92 2.04, O121 2.11, O125 2.12"}, "bonds_that_tie_it_to_the_surface_Å": {"Sc23": [1.99, 2.01, 2.01, 2.04]}, "ligands'_bonds_to_metal_atoms_Å": ["HCOO: O119–Sc30 2.05, O121–Sc23 2.11", "HCOO: O123–Sc26 2.14, O125–Sc23 2.12"], "rise_from_its_starting_place_Å": 0.03, "bader_charges_e": {"Sc23": 2.26, "O119": -1.27, "O121": -1.27, "O123": -1.25, "O125": -1.29, "sum over the ligands": -1.43}, "gap_eV": {"r²SCAN+rVV10": 5.35, "HSE06-D3(BJ)": 6.9}, "dipole_e_Å": 0.82}, {"state": "the surface with 3 HCOO on its Sc atom and 3 F fewer", "formula": "Sc₃₀C₃H₃O₆F₈₇", "other_starts_relaxed_by_dft_lie_higher_by_eV": [0.13, 0.35, 0.47, 0.49, 0.5], "bonded_neighbours_Å": {"Sc23": "F70 1.98, F97 1.99, F92 2.02, O128 2.11, O122 2.12, O120 2.17"}, "bonds_that_tie_it_to_the_surface_Å": {"Sc23": [1.98, 1.99, 2.02]}, "ligands'_bonds_to_metal_atoms_Å": ["HCOO: O118–Sc22 2.16, O120–Sc22 2.58, O120–Sc23 2.17", "HCOO: O122–Sc23 2.12, O124–Sc30 2.07", "HCOO: O126–Sc26 2.14, O128–Sc23 2.11"], "rise_from_its_starting_place_Å": 0.04, "bader_charges_e": {"Sc23": 2.25, "O118": -1.23, "O120": -1.28, "O122": -1.28, "O124": -1.27, "O126": -1.25, "O128": -1.29, "sum over the ligands": -2.18}, "gap_eV": {"r²SCAN+rVV10": 5.34, "HSE06-D3(BJ)": 6.84}, "band_edges_from_the_vacuum_eV": {"r²SCAN+rVV10": {"highest_filled": -8.44, "lowest_empty": -3.1}, "HSE06-D3(BJ)": {"highest_filled": -9.37, "lowest_empty": -2.53}}, "dipole_e_Å": 1.13, "positions_Å": "Sc22 10.41 5.51 16.06; Sc23 9.04 1.12 15.94; Sc26 4.53 2.70 16.09; Sc30 12.67 -0.15 16.13; F70 8.75 1.57 14.03; F92 10.90 0.53 15.43; F97 8.31 -0.73 15.74; O118 9.93 4.74 18.02; C119 9.62 3.56 17.76; O120 9.65 3.10 16.57; H121 9.32 2.90 18.58; O122 9.65 0.57 17.91; C123 10.68 0.21 18.51; O124 11.83 0.09 18.01; H125 10.58 -0.03 19.58; O126 5.44 2.21 17.97; C127 6.57 1.72 17.80; O128 7.14 1.69 16.67; H129 7.10 1.29 18.67"}, {"state": "HCOOH", "formula": "CH₂O₂", "bonded_neighbours_Å": {"H1": "O2 0.97"}, "bader_charges_e": {"H1": 0.59, "O4": -1.21}}, {"state": "HF", "formula": "HF", "bonded_neighbours_Å": {"H1": "F2 0.92"}, "bader_charges_e": {"H1": 0.72, "F2": -0.72}}, {"state": "the surface without its Sc atom and 3 F", "formula": "Sc₂₉F₈₇", "other_starts_relaxed_by_dft_lie_higher_by_eV": [0.4, 0.5, 0.62, 0.79], "bonded_neighbours_Å": {"Sc13": "F39 1.91, F69 2.00, F68 2.00, F70 2.00, F61 2.01", "Sc25": "F100 1.99, F109 2.03, F77 2.04, F90 2.04, F99 2.08, F101 2.21", "Sc23": "F97 2.00, F108 2.01, F95 2.02, F71 2.03, F92 2.11, F96 2.16", "Sc24": "F74 1.98, F98 2.00, F94 2.00, F108 2.13, F97 2.13, F99 2.14", "Sc28": "F86 2.00, F105 2.01, F106 2.03, F89 2.04, F109 2.11, F100 2.14", "F95": "Sc23 2.02, Sc22 2.11", "F90": "Sc25 2.04, Sc29 2.09"}, "gap_eV": {"r²SCAN+rVV10": 5.6, "HSE06-D3(BJ)": 7.32}, "dipole_e_Å": 0.18, "positions_Å": "Sc13 8.92 1.25 11.89; Sc23 7.74 -3.77 15.88; Sc24 6.18 -6.68 15.83; Sc25 3.96 2.60 15.89; Sc28 1.01 4.07 15.81; F90 2.55 1.25 15.30; F95 9.05 -5.18 15.27"}, {"state": "Sc(HCOO)₃", "formula": "ScC₃H₃O₆", "bonded_neighbours_Å": {"Sc1": "O4 2.13, O8 2.13, O10 2.13, O6 2.13, O12 2.13, O2 2.13, C7 2.45, C11 2.45, C3 2.45"}, "bader_charges_e": {"Sc1": 2.14, "O2": -1.24, "O4": -1.24, "O6": -1.24, "O8": -1.24, "O10": -1.24, "O12": -1.24}, "homo_lumo_gap_eV": {"r²SCAN+rVV10": 5.51, "HSE06-D3(BJ)": 7.02}, "positions_Å": "Sc1 8.36 8.94 9.34; O2 8.23 8.99 7.22; C3 6.97 8.85 7.33; O4 6.43 8.77 8.47; H5 6.35 8.82 6.42; O6 10.38 8.28 9.54; C7 9.95 7.12 9.82; O8 8.70 6.89 9.85; H9 10.66 6.31 10.03; O10 7.81 9.69 11.26; C11 8.18 10.84 10.89; O12 8.64 11.02 9.72; H13 8.10 11.69 11.58"}, {"state": "ScF₃", "formula": "ScF₃", "bonded_neighbours_Å": {"Sc1": "F3 1.84, F4 1.84, F2 1.84"}, "bader_charges_e": {"Sc1": 2.16, "F4": -0.72}}, {"state": "the surface without its Sc atom and 3 F, with its other metal atoms free to change sites", "formula": "Sc₂₉F₈₇", "other_starts_relaxed_by_dft_lie_higher_by_eV": [0.77, 0.79, 0.99, 1.0, 1.0, 1.1, 1.26], "bonded_neighbours_Å": {"Sc29": "F69 1.92, F96 1.96, F97 2.02, F91 2.02, F95 2.12", "F95": "Sc22 2.11, Sc29 2.12", "F69": "Sc29 1.92, Sc13 2.10", "F97": "Sc29 2.02, Sc23 2.17", "F96": "Sc29 1.96, Sc25 2.12", "F91": "Sc29 2.02, Sc26 2.12", "Sc26": "F81 1.95, F103 2.03, F104 2.04, F98 2.08, F109 2.09, F91 2.12", "Sc21": "F63 1.96, F105 2.04, F93 2.07, F107 2.10, F108 2.10, F92 2.10"}, "gap_eV": {"r²SCAN+rVV10": 5.53, "HSE06-D3(BJ)": 7.13}, "dipole_e_Å": 1.14}]}, "notes_on_the_results": {"doubts": ["In the surface without its Sc atom and 3 F, 3 atoms that lay over 6 Å from the site have moved by over 0.9 Å, so its energy includes a wider rearrangement, and may depend on the cell.", "Against the bulk crystal the vacancy costs 1.28 eV in r²SCAN+rVV10 but 1.83 in HSE06-D3(BJ), so its form may be peculiar to the former."]}, "run_times": ["r²SCAN+rVV10 relaxation in our DFT code, with the learned potential PET-MAD choosing the steps, 29 runs (116 to 129 atoms): 44 to 373 s each on 16 vCPUs (AMD EPYC, AMD EPYC 9755, Intel Xeon).", "r²SCAN+rVV10 single point in our DFT code, with a search for lower electronic states, 29 runs (116 to 129 atoms): 87 to 448 s each on 16 vCPUs (AMD EPYC, AMD EPYC 9755, Intel Xeon).", "search for low forms with the learned potential PET-MAD and D3(BJ), 7 runs (116 to 129 atoms): 1,313 to 4,655 s each on 16 vCPUs (AMD EPYC, Intel Xeon).", "search for low forms with the learned potential PET-MAD and D3(BJ), 3 runs (116 to 120 atoms): 1,536 to 3,007 s each on 32 vCPUs (AMD EPYC).", "rev-vdW-DF2 single point in our DFT code, with a search for lower electronic states, 5 runs (116 to 129 atoms): 55 to 156 s each on 16 vCPUs (AMD EPYC, AMD EPYC 9755).", "RPBE single point in our DFT code, with a search for lower electronic states, 5 runs (116 to 129 atoms): 38 to 130 s each on 16 vCPUs (AMD EPYC, AMD EPYC 9755).", "HSE06-D3(BJ) single point in our DFT code, with a search for lower electronic states, 5 runs (116 to 129 atoms): 18 to 24 s each on one H100.", "ωB97M-V single point in our DFT code, with a search for lower electronic states (120 atoms): 54 s on one H200.", "ωB97M-V single point in our DFT code, with a search for lower electronic states, 4 runs (116 to 129 atoms): 52 to 80 s each on one H100.", "search for a molecule's low forms with the learned potential OrbMol-v2, 4 runs (2 to 13 atoms): 11 to 25 s each on 8 vCPUs (AMD EPYC).", "r²SCAN+rVV10 relaxation of a molecule in our DFT code, with the learned potential OrbMol-v2 choosing the steps, 4 runs (2 to 13 atoms): 12 to 32 s each on 16 vCPUs (AMD EPYC).", "r²SCAN+rVV10 single point of a molecule in our DFT code, with a search for lower electronic states, 3 runs (2 to 5 atoms): 32 to 40 s each on 8 vCPUs (AMD EPYC).", "rev-vdW-DF2 single point of a molecule in our DFT code, with a search for lower electronic states, 3 runs (2 to 5 atoms): 18 to 21 s each on 8 vCPUs (AMD EPYC).", "RPBE single point of a molecule in our DFT code, with a search for lower electronic states, 3 runs (2 to 5 atoms): 9 to 13 s each on 8 vCPUs (AMD EPYC).", "HSE06-D3(BJ) single point of a molecule in our DFT code, with a search for lower electronic states, 3 runs (2 to 5 atoms): 19 to 28 s each on 8 vCPUs (AMD EPYC).", "ωB97M-V single point of a molecule in our DFT code, with a search for lower electronic states, 3 runs (2 to 5 atoms): 60 to 72 s each on 8 vCPUs (AMD EPYC).", "r²SCAN+rVV10 single point of a molecule in our DFT code, with a search for lower electronic states (13 atoms): 36 s on 16 vCPUs (AMD EPYC).", "rev-vdW-DF2 single point of a molecule in our DFT code, with a search for lower electronic states (13 atoms): 62 s on 16 vCPUs (Intel Xeon).", "RPBE single point of a molecule in our DFT code, with a search for lower electronic states (13 atoms): 39 s on 16 vCPUs (Intel Xeon).", "HSE06-D3(BJ) single point of a molecule in our DFT code, with a search for lower electronic states (13 atoms): 103 s on 16 vCPUs (Intel Xeon).", "ωB97M-V single point of a molecule in our DFT code, with a search for lower electronic states (13 atoms): 149 s on 16 vCPUs (AMD EPYC).", "r²SCAN+rVV10 single point of the bulk crystal in our DFT code, with a search for lower electronic states (4 atoms): 5 s on 16 vCPUs (AMD EPYC).", "rev-vdW-DF2 single point of the bulk crystal in our DFT code, with a search for lower electronic states (4 atoms): 4 s on 16 vCPUs (AMD EPYC).", "RPBE single point of the bulk crystal in our DFT code, with a search for lower electronic states (4 atoms): 5 s on 16 vCPUs (AMD EPYC).", "HSE06-D3(BJ) single point of the bulk crystal in our DFT code, with a search for lower electronic states (4 atoms): 13 s on one H200.", "ωB97M-V single point of the bulk crystal in our DFT code, with a search for lower electronic states (4 atoms): 16 s on one H200."]}